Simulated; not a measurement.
{"formula": "MgB", "space_group": "R-3m", "property": "Bader charges", "method": {"name": "r²SCAN, with Bader's analysis of the density", "program": "our DFT code", "known_error": "In our tests on over 100 crystals, our DFT code's and VASP's mean charges of an element differed by 0.01 e in the median, and by about 0.3 e at most, in perchlorates, where our DFT code's match a calculation with all the electrons."}, "notes": ["A Bader charge is not an oxidation state: in a salt it's usually smaller, and in an alloy it also counts how the atoms share the space.", "Our own script averages the atoms' charges, and gives any maximum of the density on a bond between two like atoms of a non-metal or metalloid to those atoms.", "Electrons between the atoms, as in an electride, count as an atom's unless the density has a maximum there."], "structure": {"cell": {"a": 3.122, "c": 17.937}, "sites": [["Mg", "6c", 0, 0, 0.0925], ["B", "6c", 0, 0, 0.3331]], "relaxed_in": "r²SCAN", "starting_structure": "a calculated one from the Alexandria database"}, "values": {"mean_charges_e": {"Mg": 1.06, "B": -1.06}, "mean_basin_volumes_Å3": {"Mg": 11.6, "B": 13.7}}, "ground_state": {"method": "r²SCAN", "program": "our DFT code", "energy_above_hull_meV_per_atom": 11, "magnetic_order": "none"}, "run_times": {"this_property": ["Our DFT code, r²SCAN single point with Bader charges (4 atoms, 4,624 k-points): 12 s on 4 vCPUs (AMD EPYC)."]}}